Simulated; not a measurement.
{"formula": "TiNi4Rh", "space_group": "F-43m", "property": "optical response and colour of a metal", "method": {"name": "r²SCAN", "program": "dft", "known_error": "In our tests on 21 metals, its reflectance near 633 nm missed the measured one by 4 percentage points in the median, but by 19 to 28 in copper, TiN and AuAl₂, and in an earlier test by 38 in VN."}, "notes": ["The spectrum is that of independent particles, without local fields or spin–orbit coupling. The free electrons' damping isn't calculated, but taken as 0.1 eV. The transitions between bands are smeared by 0.1 eV, and their lifetimes, which would smooth peaks and dips, are left out.", "A reflectance is a flat surface's at normal incidence, and the colour is that of its mirror reflection in daylight. They and ε are means over polarisations. The film is free-standing and has that mean ε, and the sunlight is AM1.5G. The sphere is far smaller than the wavelength, and a value for a range is a mean over photon energy. The dip is the lowest clear local minimum from 390 to 750 nm, and its place is only rough.", "These are the figures of the magnetic order that is given, and can change much with that order. The plasma energy and colour can be far off if the moments are false.", "The lowest plasmon is taken as the first energy at which ε₁ rises through zero with an ε₂ under 2, or under 5 if that zero is sharp. The strongest peak of energy loss can lie far higher. Over 8 eV ε₁ often grazes zero, so the plasmon can be many eV wide, and another zero could have counted. Its energy hasn't been tested against measurement.", "The remaining notes are on the crystal's structure and ground state.", "r²SCAN can give a metal moments that are too large, or that the real one lacks, and can choose the wrong order."], "caution": "The crystal's structure or ground state is in some doubt; see the notes after the results.", "values": {"unscreened_plasma_energy_of_free_electrons_eV": 3.09, "lowest_plasmon_eV": 9.1, "interband_onset_eV": null, "reflectance_percent": {"450 nm": 64, "550 nm": 64, "633 nm": 63, "650 nm": 64}, "permittivity_at_633_nm": {"ε1": -3.6, "ε2": 33}, "dip_in_reflectance": {"wavelength_nm": 470, "reflectance_percent": 62}, "interband_ε2": {"0.5 eV": 103, "0.75 eV": 104, "1 eV": 62, "1.25 eV": 44, "1.5 eV": 41, "2 eV": 33, "3 eV": 21, "5 eV": 7.1}, "plasmonic_quality_−ε1/ε2_at_633_nm": 0.11, "colour_CIELAB": {"L*": 84, "a*": 0, "b*": 0, "C*": 0}, "sunlight_absorbed_by_an_opaque_piece_percent": 33, "daylight_through_a_10_nm_film_percent": 13, "absorption_of_a_small_sphere_in_water_um2_per_um3": {"400 to 700 nm": 9.4, "700 to 1350 nm": 3.2}, "mean_interband_ε2_from_800_to_2500_nm": 70}, "structure": {"cell": {"a": 6.575}, "sites": [["Ti", "4a", 0, 0, 0], ["Ni", "16e", 0.6242, 0.6242, 0.6242], ["Rh", "4c", 0.25, 0.25, 0.25]], "relaxed_in": "r²SCAN", "starting_structure": "a calculated one from the Alexandria database"}, "ground_state": {"method": "r²SCAN", "program": "dft", "energy_above_hull_meV_per_atom": 83, "magnetic_order": "ferrimagnetic"}, "notes_on_the_results": {"notes": ["The mean ε₁ first rises through zero at 0.32 eV, but with an ε₂ of 133 that is too damped to count as a plasmon. The lowest zero that is sharp, or has little loss, is the plasmon at 9.10 eV.", "The mean ε₂ of the transitions between bands is already over 1 at 0.3 eV, the lowest energy that is looked at, so no onset is given. A clear window, in which it stays under 1 just above the plasmon, is looked for only where the plasmon lies under 5 eV.", "The absorption of a small sphere of it in water has no strong, clear peak between 0.5 and 5 eV, but rises to 70 μm² per μm³ by 5 eV. The sphere's plasmon needs ε₁ near −3.5 and a small ε₂.", "The remaining notes are on the crystal's structure and ground state.", "The ground state leaves out spin–orbit coupling, which is strong on Rh, and can change or remove the moments, and with them the order and any gap."]}, "run_times": {"this_property": ["r²SCAN single point with independent-particle optics (6 atoms, 11×11×11 k-mesh, 106 bands, k·p interpolation between the k-points, spin-polarised): 2.2 min on 4 vCPUs (Intel Xeon)."]}}